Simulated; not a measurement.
{"formula": "HfP", "space_group": "R3m", "property": "plasma frequency and Fermi velocity", "method": {"name": "r²SCAN", "program": "The DFT code and BoltzTraP2 26.3.1", "known_error": "In our tests on 28 metals, its plasma frequencies missed the measured ones by 13% in the median and were mostly too high, most of all in the magnets Fe and FeSn, at 1.7 and 2.6 times the measured."}, "notes": ["BoltzTraP2 interpolated the bands from 826 irreducible k-points. The sums over the Fermi surface are at 300 K, without spin–orbit coupling. The plasma frequency is Drude's, unscreened. All electrons are taken to have one mean free path λ, which isn't calculated. Correlations that make electrons heavier are left out."], "caution": "The crystal's structure or ground state is in some doubt; see the notes after the results.", "structure": {"cell": {"a": 3.628, "c": 18.942}, "sites": [["Hf", "3a", 0, 0, 0], ["Hf", "3a", 0, 0, 0.1773], ["P", "3a", 0, 0, 0.4209], ["P", "3a", 0, 0, 0.5896]], "relaxed_in": "r²SCAN", "starting_structure": "a calculated one from the Alexandria database"}, "values": {"plasma_frequency_eV": 1.91, "rms_fermi_velocity_1e5_m_per_s": 3.96, "resistivity_times_mean_free_path_1e-16_ohm_m2": 55.1, "lowest_plasma_frequency_eV": 1.44, "highest_plasma_frequency_eV": 2.11, "resistivity_times_mean_free_path_along_best_axis_1e-16_ohm_m2": 45.3, "resistivity_times_mean_free_path_along_worst_axis_1e-16_ohm_m2": 97.1}, "ground_state": {"method": "r²SCAN", "program": "dft", "energy_above_hull_meV_per_atom": 54, "magnetic_order": "none"}, "notes_on_the_results": {"notes": ["The plasma frequency is 2.11 eV in the ab plane and 1.44 along c, with a root mean square of 1.91. On their own k-mesh, these sums have 0.16 states per eV and atom at the Fermi level.", "The resistivity times λ is 45.3 × 10⁻¹⁶ Ω m² in the ab plane and 97.1 along c, with a harmonic mean of 55.1.", "The remaining notes are on the crystal's structure and ground state.", "The crystal lies 54 meV per atom above another structure of this formula, one from the Materials Project in space group P6_3/mmc."]}, "run_times": {"this_property": ["r²SCAN single point with band energies, 4 runs (4 atoms, 784 k-points): from 12 s (bands at 132 k-points) to 23 s (bands at 320 k-points) on 4 vCPUs (AMD EPYC), summing to 70 s.", "r²SCAN single point with band energies (4 atoms, 784 k-points, bands at 826 k-points): 11 s on 16 vCPUs (AMD EPYC).", "BoltzTraP2, band interpolation and Boltzmann transport, 3 runs (4 atoms, 3 bands): from 3 s (132 irreducible k-points) to 7 s (826 irreducible k-points) on 4 vCPUs (AMD EPYC), summing to 13 s.", "Together these used 8.5 vCPU-minutes."]}}